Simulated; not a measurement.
{"formula": "YRh4Ge6", "space_group": "I-42m", "property": "orbital make-up of the electronic states", "method": {"name": "r²SCAN, with Löwdin's projections of the states", "program": "our DFT code", "known_error": "In our tests on 61 crystals, our DFT code and VASP agreed within 0.05 eV on a centre and 1 point on a share nine times in ten, but another choice of orbitals often changes a share by 10 to 60% of itself, and typically moves a centre by 0.1 eV, or by 0.3 for an early metal's d and 0.7 for a metal's p."}, "notes": ["Our DFT code projects the states on free atoms' orbitals, made orthogonal by Löwdin's method, and our own script averages over energy, so counts and shares are approximate.", "A shell's centre is the mean energy of the middle 80% of its filled states, over all its element's atoms, and its marks are the means around their 10% and 90% points. Its count includes its share of the bonds, so a formally empty shell has one too.", "Energies are from the Fermi level, and states are counted down to −12 eV, or −17 for Y 4d, Ge 4s and Ge 4p. A shell may have gaps between its marks, so its centre is a mean and needn't be a level. Weight in a distant band can pull a mark far out, and the centre too.", "Densities of states are of both spins, and are converged to about 5%, except beside narrow peaks and in dips. Those at the Fermi level are averaged over about 0.1 eV, so beside a steep edge they take in its tail.", "The rest of the states lies in shells that aren't named, such as most elements' outer s, or in no orbital, as between the atoms. Most metals' empty p shells aren't projected on, so their neighbours' counts and shares take in part of that weight.", "The d shell of Y is wide enough to take in part of the neighbours' states, so its weight in the filled states and at the Fermi level can be too high."], "values": {"filled_shells": {"Y 4d": {"electrons_per_atom": 1.9, "centre_eV": -3.49, "lower_mark_eV": -9.0, "upper_mark_eV": -0.9}, "Rh 4d": {"electrons_per_atom": 8.4, "centre_eV": -3.66, "lower_mark_eV": -6.2, "upper_mark_eV": -2.0}, "Ge 4s": {"electrons_per_atom": 1.4, "centre_eV": -9.34, "lower_mark_eV": -11.3, "upper_mark_eV": -4.3}, "Ge 4p": {"electrons_per_atom": 2.6, "centre_eV": -3.95, "lower_mark_eV": -7.6, "upper_mark_eV": -1.3}}, "states_at_the_fermi_level_per_eV_per_atom": 0.3, "mean_states_per_eV_per_atom_in_ranges_from_the_fermi_level": {"−1.5 to 0 eV": 0.29, "−0.3 to 0 eV": 0.24, "0 to 0.3 eV": 0.42, "0 to 1.5 eV": 0.49}, "shares_at_the_fermi_level_percent": {"Ge 4p": 41, "Rh 4d": 41, "Y 4d": 9, "Ge 4s": 6, "the rest": 3}, "states_at_the_fermi_level_per_eV_per_atom_of_its_element": {"Y 4d": 0.29, "Rh 4d": 0.34, "Ge 4s": 0.031, "Ge 4p": 0.23}}, "structure": {"cell": {"a": 6.549, "c": 8.954}, "sites": [["Y", "2a", 0, 0, 0], ["Rh", "8i", 0.1828, 0.1828, 0.412], ["Ge", "4c", 0, 0.5, 0], ["Ge", "8i", 0.1709, 0.1709, 0.6946]], "relaxed_in": "r²SCAN", "starting_structure": "a calculated one from the Alexandria database"}, "ground_state": {"method": "r²SCAN", "program": "our DFT code", "energy_above_hull_meV_per_atom": 33, "magnetic_order": "none"}, "notes_on_the_results": {"notes": ["Within 1.5 eV of the Fermi level the density of states, per eV and atom and averaged over about 0.1 eV, is highest (0.74) at +0.60 eV. It stays above half of that from +0.12 to +1.23 eV. Within 1.5 eV of the Fermi level it is lowest (0.17) at −0.35 eV."]}, "run_times": {"this_property": ["Our DFT code, r²SCAN single point with density of states (11 atoms, 8×8×8 k-mesh, 14×14×14 k-mesh for the density of states): 62 s on 16 vCPUs (AMD EPYC)."]}}